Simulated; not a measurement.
{"formula": "Sc2Rh5SnB2", "space_group": "P4/mbm", "property": "relaxed structure and formation energy", "method": {"name": "r²SCAN", "program": "dft", "known_error": "On alloys and other crystals with few anions or none in our tests, it missed measured formation enthalpies by 0.05 eV per atom and volumes by 1.5% on average. Its competing phases and elements may have used any of our builds. Put on one zero, their energies agreed within 0.13 meV per atom in nine of ten, but about one magnetic run in fifty ended in another state."}, "notes": ["A learned potential took the relaxation's first steps, and DFT finished it. No distortion of lower symmetry was looked for, except any that an order of spins or orbitals brings, so the crystal may be unstable against one.", "The values with spin–orbit coupling rest on a further run, with no atom moved. All the others leave it out.", "The hull is built from a list of measured and predicted phases of these elements, in the same method. Most of those were relaxed by a learned potential and then loosely by DFT, which in a few left the potential's cell as it was.", "In our tests the cohesive energies of 22 transition metals missed by 0.4 eV per atom on average, and a compound carries its elements' errors in proportion.", "The states at the Fermi level are averaged over about 0.1 eV.", "A label such as Rh1 counts that element's sites, in the structure's order.", "Our list of phases has no other structure of this formula, so none was compared.", "r²SCAN puts grey tin, the reference for Sn, about 0.1 eV per atom too far below white tin, the metal (against the real difference in Mehl et al., arXiv:2010.07168). So a metal's formation energy can be about 0.1 eV too high for each Sn atom, as our fit to measured intermetallics also finds, with a wide scatter. That changes its energy above the hull only where elemental Sn is a competing phase."], "structure": {"cell": {"a": 9.308, "c": 3.187}, "sites": [["Sc", "4g", 0.1744, 0.6744, 0], ["Rh", "2c", 0, 0.5, 0.5], ["Rh", "8j", 0.0721, 0.2226, 0.5], ["Sn", "2a", 0, 0, 0], ["B", "4g", 0.378, 0.878, 0]], "relaxed_in": "r²SCAN", "before_relaxation": {"source": "a calculated one from the Alexandria database", "space_group": "P4/mbm", "cell": {"a": 9.388, "c": 3.205}, "sites": [["Sc", "4g", 0.1746, 0.6746, 0], ["Rh", "2c", 0, 0.5, 0.5], ["Rh", "8j", 0.0719, 0.2228, 0.5], ["Sn", "2a", 0, 0, 0], ["B", "4g", 0.3776, 0.8776, 0]]}}, "values": {"formation_energy_eV_per_atom": -0.901, "energy_above_hull_meV_per_atom": 0, "cohesive_energy_eV_per_atom": 5.99, "band_gap_eV": 0.0, "states_at_fermi_level_per_eV_per_atom": 0.2, "unenhanced_sommerfeld_coefficient_mJ_per_K2_per_mol_of_atoms": 0.47, "density_g_per_cm3": 8.96, "volume_Å3_per_atom": 13.81, "magnetic_order": "none", "formation_energy_with_spin_orbit_eV_per_atom": -0.898, "band_gap_with_spin_orbit_eV": 0.0, "states_at_fermi_level_with_spin_orbit_per_eV_per_atom": 0.2, "dimensions_of_bonding": 3, "is_polar": false, "nearest_neighbours_Å": {"Rh–B": 2.2, "Sc–B": 2.68, "Rh–Sn": 2.7}, "neighbours": {"Sc": "3 B (1 at 2.68 and 2 at 2.80 Å), 10 Rh (2 at 2.79, 4 at 2.88 and 4 at 2.95 Å) and 2 Sc at 3.19 Å", "Rh1": "4 B at 2.26 Å, 4 Rh at 2.67 Å and 4 Sc at 2.79 Å", "Rh2": "2 B at 2.20 Å (93° apart), 4 Rh (1 at 2.67, 1 at 2.70 and 2 at 3.08 Å), 2 Sn at 2.70 Å and 4 Sc (2 at 2.88 and 2 at 2.95 Å)", "Sn": "8 Rh at 2.70 Å [cube]", "B": "6 Rh (4 at 2.20 and 2 at 2.26 Å) and 3 Sc (1 at 2.68 and 2 at 2.80 Å)"}, "shortest_distances_of_other_pairs_Å": {"Sn–Sn": 3.19, "Sc–Sn": 3.44}, "lowest_mixture_of_other_formulas": [{"formula": "ScRh2Sn", "space_group": "I4/mmm", "share_of_atoms": 0.4, "formation_energy_eV_per_atom": -0.942, "structure_is_from": "OQMD"}, {"formula": "ScRh3B", "space_group": "Pm-3m", "share_of_atoms": 0.389, "formation_energy_eV_per_atom": -0.801, "structure_is_from": "the Materials Project"}, {"formula": "RhB", "space_group": "P6_3/mmc", "share_of_atoms": 0.111, "formation_energy_eV_per_atom": -0.435, "structure_is_from": "the Materials Project"}, {"formula": "Sc2RhB6", "space_group": "Pbam", "share_of_atoms": 0.1, "formation_energy_eV_per_atom": -0.787, "structure_is_from": "the Materials Project"}], "energy_above_that_mixture_meV_per_atom": -86}, "notes_on_the_results": {"notes": ["The formation energy is relative to hcp Sc (ferromagnetic in r²SCAN, unlike the real metal; the moments lower that metal by about 40 meV per Sc atom), fcc Rh, grey Sn and α-rhombohedral B.", "The relaxed crystal is itself among the listed phases, one from Alexandria.", "No lower state came from starting with parallel spins.", "Its electrons could fill whole bands, but these overlap the next by at least 1.48 eV."]}, "run_times": {"relaxation_and_ground_state": ["The learned potential PET-MAD, first guess at the structure, which DFT may not use (20 atoms): 13 s on 4 vCPUs (Intel Xeon).", "r²SCAN single point, 4 runs (20 atoms): from 19 s (32 k-points, spin-polarised) to 37 s (112 k-points, spin-polarised, light settings) on 4 vCPUs (AMD EPYC), summing to 1.8 min.", "r²SCAN single point (20 atoms, 324 k-points): 12 s on 16 vCPUs (AMD EPYC).", "r²SCAN relaxation (20 atoms, 144 k-points, 5 steps): 10 s on 16 vCPUs (AMD EPYC).", "r²SCAN single point with band energies (20 atoms, 162 k-points, bands at 108 k-points): 17 s on 16 vCPUs (AMD EPYC).", "r²SCAN single point with density of states (20 atoms, 108 k-points, 864-point k-mesh for the density of states): 20 s on 16 vCPUs (AMD EPYC).", "r²SCAN+SOC single point with density of states (20 atoms, 108 k-points, 864-point k-mesh for the density of states): 61 s on 16 vCPUs (AMD EPYC).", "Together these used 40 vCPU-minutes."]}}